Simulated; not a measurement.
{"formula": "BaMgP2O7", "space_group": "P2_1/c", "property": "refractive index and optical absorption", "method": {"name": "r²SCAN by independent particles, moved to HSE06's gap, without excitons, local fields, phonons or spin–orbit coupling", "program": "dft", "known_error": "In our tests on 54 crystals with direct gaps over 1.2 eV, it missed the refractive index measured below the gap by 3% on average, while Abbe numbers were about a quarter too high, and absorption near the edge was often only half the measured."}, "notes": ["The onsets share the error of HSE06's gap. In our tests on 19 crystals other than halides to which it gave over 6 eV, HSE06 missed the measured gap, mostly an edge of absorption, by 0.65 eV on average, and was usually too narrow.", "The remaining notes are on the crystal's structure and ground state.", "The gap in r²SCAN is typically 20 to 30% too narrow, by our tests."], "values": {"refractive_index_at_long_wavelengths": 1.61, "electronic_permittivity": 2.6, "refractive_index_at_589_nm": 1.62, "refractive_index_at_589_nm_by_polarisation": {"nearly perpendicular to the ab plane": 1.62, "along b": 1.62, "at 8° from a": 1.63}, "birefringence_at_long_wavelengths": 0.014, "birefringence_at_589_nm": 0.015, "abbe_number": 80, "onset_of_direct_absorption_at_1_per_μm_eV": 8.16, "onset_above_band_gap_eV": 0.87, "onset_of_direct_absorption_at_10_per_μm_eV": 8.89, "direct_absorption_at_589_nm_per_μm": 0, "efficiency_of_an_ideal_solar_cell_0.5_μm_thick_by_direct_absorption_percent": 0.0}, "structure": {"cell": {"a": 5.494, "b": 8.567, "c": 13.722, "beta": 112.14}, "sites": [["Ba", "4e", 0.0569, 0.3737, 0.2967], ["Mg", "4e", 0.3339, 0.1643, 0.1243], ["P", "4e", 0.3047, 0.6848, 0.5182], ["P", "4e", 0.3978, 0.5615, 0.1683], ["O", "4e", 0.0664, 0.655, 0.4189], ["O", "4e", 0.2543, 0.6423, 0.0554], ["O", "4e", 0.2934, 0.6353, 0.2471], ["O", "4e", 0.3094, 0.0978, 0.2917], ["O", "4e", 0.3266, 0.5774, 0.6095], ["O", "4e", 0.3244, 0.1084, 0.6531], ["O", "4e", 0.4385, 0.1888, 0.9997]], "relaxed_in": "r²SCAN", "starting_structure": "a measured one from the Crystallography Open Database"}, "ground_state": {"method": "r²SCAN", "program": "dft", "energy_above_hull_meV_per_atom": 0, "magnetic_order": "none"}, "notes_on_the_results": {"notes": ["Every transition is moved up by 1.11 eV, which makes the least direct gap 7.29 eV, as in HSE06. That is also its band gap.", "The transition across r²SCAN's least direct gap, at Γ, is forbidden or nearly so: its Kane energy 2|p|²/m is under 0.01 eV. The first transition at that point whose mean Kane energy is 1 eV or more lies 1.37 eV higher.", "Direct absorption that is under 1 per μm, but can still matter in a thick piece, begins at the least direct gap of 7.29 eV.", "The polarisations' onsets lie close together: their spread, from where one reaches 1 per μm to where all do, is 0.07 eV.", "Up to 14 eV, the mean ε₂, smoothed, has a peak of 3.0 at 11.0 eV."]}, "run_times": {"this_property": ["HSE06 single point (44 atoms, 18 k-points): 28 s on 32 vCPUs (AMD EPYC).", "r²SCAN single point with independent-particle optics, 2 runs (44 atoms, 30 k-points): 25 s (1 k-point for the optics, 109 empty bands) and 14 min (158 empty bands) on 16 vCPUs (AMD EPYC).", "Together these used 4.1 vCPU-hours."]}}